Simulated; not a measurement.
{"formula": "In(SeO3)(OH)", "space_group": "P-1", "property": "elastic stiffness", "method": {"name": "r²SCAN, from the stresses under strains of about 1% with the atoms relaxed, at 0 K", "program": "dft", "known_error": "In our tests of r²SCAN on semiconductors and insulators without moments, the bulk modulus was typically 6% from the measured one (167 crystals), and the shear modulus 4%, mostly too high (57)."}, "notes": ["The constants are the independent ones, in Voigt's notation, with x along a and y in the plane of a and b.", "The first three moduli are a polycrystal's, as Hill's means of Reuss's and Voigt's bounds, and they give the sound speeds and the Debye temperature. The hydrostatic bulk modulus is a single crystal's, in the limit of zero pressure. The minimum conductivity is Cahill's estimate of what vibrations alone would carry in the same solid fully disordered, at high temperature, and isn't the crystal's.", "An elastically stable crystal can still have unstable vibrations.", "The remaining notes are on the crystal's structure and ground state.", "The gap in r²SCAN is typically 20 to 30% too narrow, by our tests."], "caution": "The crystal's structure or ground state is in some doubt; see the notes after the results.", "structure": {"cell": {"a": 5.686, "b": 8.051, "c": 8.171, "alpha": 87.96, "beta": 79.69, "gamma": 83.1}, "sites": [["In", "2i", 0.1075, 0.0211, 0.1857], ["In", "2i", 0.308, 0.6853, 0.4862], ["H", "2i", 0.1564, 0.2393, 0.3918], ["H", "2i", 0.4873, 0.0792, 0.6972], ["Se", "2i", 0.102, 0.3596, 0.765], ["Se", "2i", 0.4285, 0.7297, 0.8817], ["O", "2i", 0.0082, 0.2146, 0.3598], ["O", "2i", 0.1432, 0.1565, 0.7074], ["O", "2i", 0.151, 0.5647, 0.3056], ["O", "2i", 0.1677, 0.8656, 0.959], ["O", "2i", 0.3269, 0.4367, 0.615], ["O", "2i", 0.3549, 0.8826, 0.3148], ["O", "2i", 0.36, 0.1806, 0.0469], ["O", "2i", 0.4737, 0.7852, 0.678]], "relaxed_in": "r²SCAN", "starting_structure": "a calculated one from the Materials Project"}, "values": {"bulk_modulus_GPa": 42.0, "shear_modulus_GPa": 22.3, "young_modulus_GPa": 56.8, "poisson_ratio": 0.27, "elastically_stable": true, "elastic_constants_GPa": {"C11": 95.4, "C12": 24.5, "C13": 22.4, "C22": 65.6, "C23": 29.7, "C33": 67.4, "C44": 17.4, "C55": 24.8, "C66": 28.3, "C14": -3.1, "C15": -3.7, "C16": 1.4, "C24": -6.0, "C25": -3.7, "C26": 0.9, "C34": 6.5, "C35": 0.4, "C36": -5.8, "C45": 1.3, "C46": 2.3, "C56": -4.5}, "density_g_per_cm3": 4.71, "hydrostatic_bulk_modulus_GPa": 41.5, "bulk_modulus_bounds_GPa": [41.5, 42.4], "shear_modulus_bounds_GPa": [20.4, 24.2], "universal_anisotropy_index": 0.97, "bulk_over_shear_modulus": 1.88, "young_moduli_along_x_y_z_GPa": [82.8, 45.3, 45.2], "linear_compressibilities_along_x_y_z_per_TPa": [6.15, 9.1, 8.85], "longitudinal_sound_speed_km_per_s": 3.9, "transverse_sound_speed_km_per_s": 2.18, "mean_sound_speed_km_per_s": 2.42, "debye_temperature_K": 306, "minimum_lattice_thermal_conductivity_W_per_m_K": 0.83}, "ground_state": {"method": "r²SCAN", "program": "dft", "energy_above_hull_meV_per_atom": 0, "magnetic_order": "none"}, "notes_on_the_results": {"notes": ["The remaining notes are on the crystal's structure and ground state.", "Learned potentials relaxed some other structures of this formula and put them higher, and DFT didn't calculate them, so one may still be lower."]}, "run_times": {"this_property": ["r²SCAN relaxation in a fixed cell for the elastic constants, 13 runs (28 atoms, 60 k-points): from 14 s (4 steps) to 64 s (8 steps) on 16 vCPUs, summing to 10 min."]}}